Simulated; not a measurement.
{"formula": "ZrNiSn", "space_group": "F-43m", "property": "the elastic constants, and the bulk, shear and Young's moduli, in a hybrid", "method": {"name": "small strains in a hybrid, starting from the crystal as relaxed in r²SCAN0", "program": "dft", "run_in": "r²SCAN0", "as_run": ["The DFT code strained the relaxed crystal in r²SCAN0. Its stresses are corrected for a coarse k-mesh by runs of r²SCAN."], "in_general": "The crystal is strained slightly along each independent direction, in the hybrid that relaxed it and its own magnetic order. Each cell's atoms are relaxed on a coarse k-mesh, and r²SCAN's change of stress on a fine one corrects for that, except in a magnetic or correlated insulator, or where a strain nearly closes r²SCAN's gap. The moduli are Hill's means at 0 K. The DFT code relaxes the crystal and each strained cell's atoms, and gives the stresses. Our own scripts combine them and fit the constants."}, "notes": ["The DFT code strained the relaxed crystal in r²SCAN0. Its stresses are corrected for a coarse k-mesh by runs of r²SCAN."], "structure": {"cell": {"a": 6.079}, "sites": [["Zr", "4a", 0, 0, 0], ["Ni", "4c", 0.25, 0.25, 0.25], ["Sn", "4b", 0.5, 0.5, 0.5]], "relaxed_in": "r²SCAN0", "starting_structure": "a calculated one from the Materials Project"}, "values": {"bulk_modulus_in_GPa": 141, "shear_modulus_in_GPa": 89, "Young's_modulus_in_GPa": 220}, "notes_on_the_results": {"notes": ["Elastic constants in GPa (atoms relaxed under strains of about 1%): C₁₁ = 276, C₁₂ = 73.4, C₄₄ = 81.4.", "A polycrystal, by Hill's mean: bulk modulus 141 GPa, shear modulus 88.8 GPa, Young's modulus 220 GPa, Poisson's ratio 0.24.", "Held at the hybrid's lattice and not its own, and with its atoms relaxed, r²SCAN gives a bulk modulus of 142 GPa and a shear modulus of 84.5 GPa."]}, "run_times": {"this_calculation": ["r²SCAN relaxation in a fixed cell for the elastic constants, 3 runs (3 atoms, 1,024 k-points): from 4 s (1 step) to 51 s (5 steps) on 4 vCPUs (AMD EPYC), summing to 91 s.", "r²SCAN0 relaxation in a fixed cell for the elastic constants, 2 runs (3 atoms, 5×5×5 k-mesh, 3 steps): 32 s to 2.8 min each on 16 vCPUs (AMD EPYC).", "r²SCAN single point for the elastic constants, 4 runs (3 atoms): from 2 s (5×5×5 k-mesh) to 8 s (1,024 k-points) on 4 vCPUs (AMD EPYC), summing to 18 s.", "Together these used 61 vCPU-minutes."]}}